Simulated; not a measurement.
{"film": "amorphous InGaZnO₄ of low density (4.75 g/cm³)", "atoms_in_a_cell": {"In": 24, "Ga": 24, "Zn": 24, "O": 96}, "method": "Plane-wave PAW calculations in our DFT code, on periodic amorphous cells of about 72 metal atoms, which a learned potential quenched and r²SCAN relaxed. The other methods are single points there, and the nuclei are at rest. DD-PBE0 has 1/ε∞ of exact exchange, and HISS is a double range-separated hybrid. DD-RSH-CAM has Thomas and Fermi's range here, counting the d shells, which isn't fitted to ε(q) as the published method's is. In the gaps that share is 0.337 and that range 1.24 Å⁻¹, while for ε∞ DD-PBE0's share is 1.11 over r²SCAN's ε∞ of the cell. The structures are from the one k-point (¼, ¼, ¼), and the levels and masses from a 2×2×2 mesh that includes Γ. Permittivities are by perturbation theory, with the field on a shifted 2×2×2 mesh. The middle of the smooth cutoff is at 540 eV, or 510 in the hybrids and 570 in TASK, and the ageing's trials were at 330.", "film's_making": "The film is modelled by 8 cubic, periodic and stoichiometric cells of 168 atoms, with no surface and no hydrogen of their own. A learned potential cooled each from a melt, at 10 K/ps from 1,900 to 700 K, in a swollen box that it then released, which left it less dense, with wider voids. r²SCAN relaxed the cells to zero pressure, though a cube keeps a shear stress of about 1 GPa, and aged them: it put a vacancy (neutral, and +2) or a proton at each O, or a hydride beside each metal atom, relaxed, undid that and relaxed again, and kept any form that was over 0.04 eV lower with no O–O or metal–metal bond. A wider search can still find lower ones. A sputtered or ALD film isn't made so, and its structure may differ.", "definitions": "The gap is from the highest filled level to the lowest empty one. The former is a localised tail state, so it isn't a Tauc gap. An edge's zero is the electrostatic potential within 0.5 Å of the O nuclei, less the free atom's, as a mean. It depends on the PAW datasets, so only changes between films in one method mean anything. Those aren't band offsets, since the zero moves with O's neighbours, as a core level does. The mass is the mean of three at the conduction band's minimum, with no carriers. The ions' part is harmonic and at fixed strain, and one soft mode can raise it greatly, so a film's is its cells' median. A metal atom is bonded to each O within 2.65 Å for In, 2.4 for Ga and 2.5 for Zn. The number of atoms that a state is spread over is the inverse of the sum of their shares' squares. Bragg strength is the mean of the three largest |⟨exp(ik·r)⟩|², and crystal-like atoms are counted by Steinhardt's q₆, each for the more ordered of the cations and the anions. A cell that passed 0.35 or 25% was dropped.", "known_errors": "In one cell of InGaZnO₄, Γ alone gave gaps within 0.05 eV (1.1%) of this mesh's in r²SCAN, TASK, HSE06, PBE0, DD-RSH-CAM and G₀W₀, and finer meshes raised r²SCAN's ε∞ by 0.4%. G₀W₀'s gap there, at Γ, was 21% wider from HSE06 than from r²SCAN. Before any ageing, eight cells of InGaZnO₄ that were three times as large had mean gaps at Γ 11 ± 4% narrower in r²SCAN and 7 ± 2% in HSE06 than eight of this size (with standard errors). So the gap isn't converged in size, probably since a larger cell holds a deeper tail state. In r²SCAN those cells were 1.3 ± 0.8% denser, and their mean bonds 0.1 to 0.2% longer. For ten cells drawn at random across the films, r²SCAN in VASP (at 600 eV, with its own PAW datasets) gave gaps at Γ 1.2 to 2.7% narrower than our DFT code's, and pressures of 0.8 to 1.1 GPa, which our DFT code's stiffnesses turn into 0.8 to 1.2% more volume. With harder datasets, at 750 eV and Γ alone, one of them had −0.6 GPa.", "lab_check": "Against measured films, r²SCAN's densities of InGaZnO₄, In₂O₃ and Ga₂O₃ were 2.3% off and the peaks of six bond lengths 0.9% (root mean squares), within our bars of 5 and 2%. Ten measured gaps, of eight compositions from In:Ga:Zn 1:0:1 to Ga₂O₃, were compared with the nearest of ours. On average HSE06's were 21% too narrow, which misses our bar of 15%, r²SCAN's 56%, TASK's 25% and those of G₀W₀ on r²SCAN 6%, while HISS's were 8% too wide, DD-PBE0's 9% and DD-RSH-CAM's 34%. A measured gap is an extrapolated onset, which leaves out the tail states that set these. HSE06's changes with composition were off by 18% of the measured changes (0.14 eV), within our bar of 50%. With no bar set, for InGaZnO₄ and Ga₂O₃ the root of DD-PBE0's ε∞ was 3 to 5% under the refractive index at 620 to 980 nm, and that ε∞ with the ions' part was 1 and 10% over the static permittivity. The masses and edges weren't checked.", "cell": 4, "structure_in_r²SCAN": {"cube's_side_Å": 13.7055, "positions_Å": ["In 1.481 6.198 8.202", "In 1.741 1.620 4.123", "In 0.047 6.907 1.113", "In 4.320 2.065 11.377", "In 4.136 5.728 10.375", "In 7.945 13.168 5.287", "In 2.749 8.311 6.021", "In 11.890 6.114 12.393", "In 4.277 9.307 11.238", "In 2.732 0.688 8.728", "In 13.323 4.080 3.663", "In 9.457 12.983 13.175", "In 9.728 10.584 2.349", "In 7.214 2.630 5.225", "In 10.317 4.413 1.103", "In 12.915 6.695 5.981", "In 7.102 7.844 11.628", "In 1.022 0.149 1.383", "In 10.702 3.776 6.038", "In 6.961 1.480 0.089", "In 13.276 11.794 3.443", "In 1.516 10.495 9.026", "In 11.205 11.735 10.157", "In 3.975 11.486 0.808", "Ga 2.297 3.593 6.327", "Ga 8.060 2.677 11.047", "Ga 7.040 13.437 11.211", "Ga 4.673 1.184 6.313", "Ga 11.849 5.556 9.048", "Ga 4.654 5.884 7.115", "Ga 10.342 8.219 10.945", "Ga 9.154 1.443 2.508", "Ga 6.401 8.940 1.556", "Ga 5.944 7.892 4.825", "Ga 5.880 12.404 8.148", "Ga 12.551 0.540 12.362", "Ga 7.568 10.336 4.264", "Ga 12.026 8.751 3.358", "Ga 3.072 11.636 6.942", "Ga 10.353 7.491 0.847", "Ga 13.244 9.880 11.077", "Ga 2.102 0.204 12.248", "Ga 5.395 3.212 8.650", "Ga 7.617 6.401 0.375", "Ga 11.894 0.980 4.385", "Ga 3.130 8.311 0.386", "Ga 2.485 12.038 3.847", "Ga 2.290 6.309 3.037", "Zn 10.752 11.766 5.086", "Zn 6.165 4.575 12.713", "Zn 10.800 0.497 7.318", "Zn 1.371 7.409 11.394", "Zn 1.589 9.136 2.869", "Zn 10.273 0.925 10.077", "Zn 7.807 10.259 9.902", "Zn 7.564 1.405 8.165", "Zn 1.083 10.890 0.237", "Zn 12.084 11.412 0.023", "Zn 3.733 2.056 1.009", "Zn 6.010 9.967 6.706", "Zn 4.853 4.862 4.506", "Zn 12.217 1.920 1.739", "Zn 13.618 13.455 9.538", "Zn 6.774 3.725 2.097", "Zn 8.746 12.013 7.967", "Zn 6.408 10.889 12.917", "Zn 0.254 3.135 9.076", "Zn 4.204 12.169 10.773", "Zn 5.072 12.769 4.205", "Zn 5.002 6.432 1.933", "Zn 11.194 3.461 11.162", "Zn 9.300 3.548 8.425", "O 1.236 6.840 6.191", "O 11.036 4.309 12.866", "O 8.407 1.175 4.194", "O 13.380 10.323 12.831", "O 5.956 2.449 7.032", "O 7.318 9.013 5.472", "O 4.670 8.973 5.620", "O 12.270 12.961 4.838", "O 3.815 5.334 2.966", "O 6.063 7.725 3.008", "O 6.421 9.807 11.292", "O 5.965 12.674 9.983", "O 8.660 8.529 10.389", "O 8.570 0.498 0.956", "O 3.429 7.074 7.735", "O 10.594 8.699 2.141", "O 1.274 10.699 3.949", "O 10.692 4.771 7.862", "O 10.488 7.764 12.747", "O 5.784 0.758 4.931", "O 2.502 9.954 1.166", "O 3.313 10.623 10.029", "O 6.352 3.862 3.924", "O 0.067 6.842 12.700", "O 1.944 12.473 8.191", "O 8.705 3.426 6.452", "O 11.776 6.287 0.950", "O 1.389 4.100 7.819", "O 4.504 0.097 7.763", "O 11.640 13.488 9.038", "O 11.427 9.703 10.715", "O 13.059 6.489 8.065", "O 2.186 12.700 0.008", "O 7.659 12.283 12.510", "O 12.638 4.149 9.987", "O 11.370 12.703 12.222", "O 5.558 2.319 1.291", "O 5.859 10.647 1.040", "O 13.393 11.432 9.910", "O 0.412 0.083 11.551", "O 9.035 11.572 4.136", "O 7.497 3.138 12.696", "O 13.329 1.866 3.569", "O 4.441 11.253 12.493", "O 12.166 4.880 5.181", "O 2.058 10.036 7.029", "O 5.829 0.800 12.175", "O 2.245 1.708 2.093", "O 4.867 7.963 0.702", "O 9.188 11.750 9.816", "O 2.542 7.885 3.938", "O 11.240 6.651 10.426", "O 0.785 1.346 8.908", "O 0.563 5.693 2.827", "O 2.947 1.715 12.948", "O 10.322 11.562 0.702", "O 11.368 1.787 5.938", "O 3.870 2.460 9.348", "O 8.729 3.140 1.900", "O 3.888 12.362 2.692", "O 9.489 1.508 8.402", "O 10.876 0.899 2.803", "O 11.864 8.030 4.963", "O 1.397 3.585 4.727", "O 4.721 11.154 7.523", "O 3.881 4.464 6.179", "O 9.419 3.599 10.321", "O 7.491 5.953 12.287", "O 6.488 11.694 4.905", "O 5.249 5.041 8.682", "O 11.425 1.597 11.458", "O 11.791 3.665 2.283", "O 5.732 6.279 5.684", "O 0.725 8.863 10.162", "O 6.808 2.466 9.647", "O 5.153 7.427 10.869", "O 9.794 12.684 6.503", "O 13.099 1.025 0.354", "O 11.579 10.587 3.661", "O 9.155 6.133 1.290", "O 7.285 13.414 7.344", "O 13.504 12.019 1.372", "O 7.209 10.811 8.111", "O 3.213 0.129 10.773", "O 7.838 9.765 2.567", "O 3.370 12.519 5.351", "O 2.726 8.459 12.338", "O 2.120 6.068 10.191", "O 2.904 1.770 6.006", "O 8.578 0.813 11.257", "O 13.493 8.677 2.253", "O 7.512 8.232 0.174", "O 4.678 4.138 11.631", "O 2.137 7.072 1.274", "O 6.287 5.247 0.962", "O 1.199 13.351 3.490"], "greatest_shear_stress_from_being_held_cubic_GPa": 0.9}, "network_in_r²SCAN": {"percent_of_atoms_by_their_number_of_bonds": {"In": {"4": 17, "5": 79, "6": 4}, "Ga": {"4": 92, "5": 8}, "Zn": {"3": 8, "4": 92}, "O": {"2": 1, "3": 76, "4": 23}}, "bonds'_quartiles_Å": {"In–O": [2.078, 2.116, 2.174], "Ga–O": [1.82, 1.85, 1.881], "Zn–O": [1.922, 1.963, 2.029]}, "percent_of_linked_polyhedra_that_share": {"a corner": 82, "an edge": 18, "a face": 0}, "radius_of_a_cell's_widest_void_to_the_nuclei_Å": 3.3, "Bragg_strength": 0.15, "percent_of_crystal-like_atoms": 0, "mean_Bader_charges_e": {"In": 1.93, "Ga": 1.94, "Zn": 1.31, "O": -1.29}}, "edge_states_in_HSE06": {"highest_filled": {"atoms_that_it_is_spread_over": 9, "percent_on": {"In": 2, "Ga": 3, "Zn": 18, "O": 78}}, "lowest_empty": {"atoms_that_it_is_spread_over": 129, "percent_on": {"In": 24, "Ga": 10, "Zn": 14, "O": 52}}}, "warnings_on_these_values": ["permittivities: soft_polar_mode"], "values": {"gap, in eV": {"r²SCAN": 1.08, "TASK": 2.04, "HSE06": 2.24, "HISS": 3.04, "DD-PBE0": 3.78, "DD-RSH-CAM": 4.61, "G₀W₀ on r²SCAN": 2.98}, "valence edge against a reference at the O atoms, in eV": {"r²SCAN": -9.82, "TASK": -10.26, "HSE06": -10.69, "HISS": -11.65, "DD-PBE0": -11.74, "DD-RSH-CAM": -12.62}, "conduction edge against a reference at the O atoms, in eV": {"r²SCAN": -8.74, "TASK": -8.23, "HSE06": -8.45, "HISS": -8.61, "DD-PBE0": -7.96, "DD-RSH-CAM": -8.01}, "electron's effective mass, in m₀": {"r²SCAN": 0.303, "TASK": 0.381, "HSE06": 0.33}, "optical permittivity ε∞": {"r²SCAN": 3.48, "DD-PBE0": 3.05}, "ions' part of the static permittivity": {"r²SCAN": 4.7}, "density, in g/cm³": {"r²SCAN": 4.86}, "mean In–O bond, in Å": {"r²SCAN": 2.138}, "mean Ga–O bond, in Å": {"r²SCAN": 1.86}, "mean Zn–O bond, in Å": {"r²SCAN": 1.976}, "mean number of bonds of In": {"r²SCAN": 4.88}, "mean number of bonds of Ga": {"r²SCAN": 4.08}, "mean number of bonds of Zn": {"r²SCAN": 3.92}, "mean number of bonds of O": {"r²SCAN": 3.22}}, "ageing_in_r²SCAN": {"trials": 517, "of_which_lowered_the_cell": 8, "lower_forms_taken": 6, "each_cell's_fall_in_energy_eV": [2.1], "like_trials_afterwards_at_random_sites": 24, "falls_of_over_0.04_eV_in_those": []}, "note_on_the_runs": "A run of the ageing, or of its test, holds dozens to hundreds of relaxations, of which only the longest gives the steps and atoms below. A figure in a warning there is one run's.", "run_times": ["anneals by molecular dynamics, and relaxations with a learned potential, and not DFT, 7 runs (168 atoms): 103 to 1,117 s each on one shared H100.", "r²SCAN relaxation of the atoms and the volume, in our DFT code, 2 runs (168 atoms): 14 to 16 s each on one H200.", "r²SCAN relaxations that age the cell, in our DFT code, 2 runs (167 to 169 atoms): 875 to 1,216 s each on one H200.", "permittivities by perturbation theory, in r²SCAN and then DD-PBE0, in our DFT code (168 atoms): 227 s on one H200.", "single points in r²SCAN, TASK, HSE06, HISS, DD-PBE0, DD-RSH-CAM, with the search for lower states, in our DFT code (168 atoms): 213 s on one H200.", "G₀W₀ on r²SCAN, in our DFT code (168 atoms): 45 s on one H200.", "effective masses by perturbation theory, in r²SCAN, TASK and HSE06, in our DFT code (168 atoms): 28 s on one H200.", "r²SCAN relaxations that test the cell's ageing, in our DFT code (167 atoms): 103 s on one H200."]}